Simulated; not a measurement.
{"formula": "Ba4Te3Se", "space_group": "Cmmm", "property": "dielectric response", "method": {"name": "r²SCAN perturbation theory for the field, and r²SCAN+rVV10 finite displacements for the vibrations, at 0 K", "program": "dft", "known_error": "In our tests against measurements, in r²SCAN, electronic permittivities of main-group and closed-shell compounds were typically 4% too high (65 crystals), and static ones under 20 were 4% off (85, mostly measured at room temperature)."}, "notes": ["The indices and the reflectance, at normal incidence, hold well below the gap and above the vibrations, and the polarisability is by Clausius and Mossotti's relation. A single permittivity is a mean over directions, and the single index and the reflectance follow from the mean electronic permittivity. The principal indices are listed lowest first, and the birefringence is their spread.", "Tensors have x along a and y in the plane of a and b, and a Born tensor is that of the atom at its site's listed position, with a row for each direction of the field. An element's sites are numbered in the structure's order.", "The listed frequencies are harmonic, at Γ and transverse, with each degenerate set given once. Stability away from Γ wasn't calculated.", "The values leave out spin–orbit coupling.", "The remaining notes are on the crystal's structure and ground state.", "The gap in r²SCAN+rVV10 is typically 20 to 30% too narrow, by our tests.", "With spin–orbit coupling a gap in r²SCAN+rVV10 is usually too narrow, so it needn't be nearer the real one than the gap without."], "structure": {"cell": {"a": 9.788, "b": 13.833, "c": 4.888}, "sites": [["Ba", "4g", 0.2403, 0, 0], ["Ba", "4j", 0, 0.2448, 0.5], ["Te", "2c", 0.5, 0, 0.5], ["Te", "4e", 0.25, 0.25, 0], ["Se", "2d", 0, 0, 0.5]], "relaxed_in": "r²SCAN+rVV10", "starting_structure": "a calculated one from the Alexandria database"}, "values": {"static_permittivity": 11.7, "electronic_permittivity": 5.26, "ionic_permittivity": 6.45, "refractive_index": 2.29, "principal_refractive_indices": [2.292, 2.293, 2.294], "birefringence": 0.002, "reflectance_below_the_gap": 0.154, "electronic_polarisability_Å3_per_formula_unit": 46.3, "static_permittivity_tensor": [[11.7, 0, 0], [0, 11.7, 0], [0, 0, 11.7]], "electronic_permittivity_tensor": [[5.26, 0, 0], [0, 5.25, 0], [0, 0, 5.26]], "born_charges_e": [{"site": "Ba1", "mean": 2.53, "tensor": [[2.52, 0, 0], [0, 2.56, 0], [0, 0, 2.52]]}, {"site": "Ba2", "mean": 2.52, "tensor": [[2.54, 0, 0], [0, 2.5, 0], [0, 0, 2.53]]}, {"site": "Te1", "mean": -2.49, "tensor": [[-2.48, 0, 0], [0, -2.52, 0], [0, 0, -2.47]]}, {"site": "Te2", "mean": -2.48, "tensor": [[-2.5, -0.02, 0], [-0.02, -2.45, 0], [0, 0, -2.49]]}, {"site": "Se", "mean": -2.66, "tensor": [[-2.64, 0, 0], [0, -2.69, 0], [0, 0, -2.64]]}], "infrared_active_frequencies_cm-1": [44, 44, 70, 85, 86, 87, 94, 95, 96, 110, 110, 110, 111, 114], "permittivity_that_each_adds": [0.03, 0.02, 0.11, 0.2, 0.3, 0.13, 1.26, 1.29, 1.21, 0.13, 0.71, 0.64, 0.0, 0.42], "other_optical_frequencies_cm-1": [63, 64, 81, 82, 88, 114, 124], "highest_polar_longitudinal_frequency_cm-1": 150}, "ground_state": {"method": "r²SCAN+rVV10", "program": "dft", "energy_above_hull_meV_per_atom": 15, "magnetic_order": "none"}, "notes_on_the_results": {"notes": ["Of the 6.45 that the ions add to the mean permittivity, 1.29 comes from the vibration at 95 cm⁻¹ (kinetic energy 65% Se and 30% Ba), 1.26 from that at 94 cm⁻¹ (37% Te, 36% Ba and 27% Se) and 1.21 from that at 96 cm⁻¹ (39% Se, 37% Te and 24% Ba). The lowest vibration that adds 0.1 or more is at 70 cm⁻¹ (52% Ba and 47% Te), and adds 0.11. The polar vibrations' mean frequency, weighted by what each adds and taken over inverse squares, is 97 cm⁻¹.", "The lowest optical vibration's kinetic energy is 53% Ba and 41% Te, and the highest one's 100% Ba.", "The structure's symmetry forbids piezoelectricity."]}, "run_times": {"this_property": ["r²SCAN+rVV10 finite-difference Γ-point phonons with their ground state (8 atoms, 54 k-points): 64 s on 16 vCPUs (Intel Xeon).", "r²SCAN DFPT permittivity and Born charges with their ground state (8 atoms, 54 k-points, further k-points of its own for the field's response): 28 s on 16 vCPUs (AMD EPYC).", "Together these used 25 vCPU-minutes."]}}